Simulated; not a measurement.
{"formula": "Ti2ON", "space_group": "P4/mmm", "property": "shifts of the vibrations at Γ with pressure", "method": {"name": "harmonic modes at Γ, from force constants by displacements in r²SCAN, in cells with 2% less and more volume, with the shape and atoms relaxed, in the same magnetic order", "program": "The DFT code, with our own scripts for the modes and their slopes", "known_error": "In our only test on a metal, Sb, the slope was nearly twice the measured one, while in 14 insulators without moments, half of 62 measured slopes, all under 10 cm⁻¹ per GPa, were met within 0.4."}, "notes": ["A Grüneisen parameter is −d ln ν/d ln V, and a slope is that times the frequency over the bulk modulus, both at zero pressure and 0 K.", "Under 50 cm⁻¹ neither a Grüneisen parameter nor a slope counts as a value, since a small error in the forces can change them much.", "In our tests, two codes' Grüneisen parameters differed by up to 0.15 for lines above 170 cm⁻¹, and mostly by up to 0.4 for those from 90 to 150, and none under 90 was compared. For a line near 90 cm⁻¹ that pressure softens fast, they were −5.9 and −4.4.", "The magnetic order lowers the symmetry, and so splits some lines. Their means are given.", "The k-points can move a metal's low modes far: in our tests a denser mesh raised one by half in one metal, and made a large imaginary one real in another."], "caution": "Some of these results are doubtful; see the notes after them.", "values": {"highest_mode_slope_cm-1_per_GPa": 3.3, "highest_mode_gruneisen_parameter": 1.5, "least_gruneisen_parameter_of_modes_from_50_cm-1": 0.62, "modes": [{"frequency_cm-1": 31, "symmetry": "A2u", "allowed_in": "infrared", "gruneisen_parameter": null, "slope_cm-1_per_GPa": null, "kinetic_energy_and_motion": "Ti 84%"}, {"frequency_cm-1": 177, "symmetry": "Eu", "allowed_in": "infrared", "gruneisen_parameter": 0.62, "slope_cm-1_per_GPa": 0.5, "kinetic_energy_and_motion": "Ti 86%"}, {"frequency_cm-1": 458, "symmetry": "A2u", "allowed_in": "infrared", "gruneisen_parameter": 2.33, "slope_cm-1_per_GPa": 4.4, "kinetic_energy_and_motion": "O 77%, Ti 21%; stretches Ti–O"}, {"frequency_cm-1": 467, "symmetry": "Eu", "allowed_in": "infrared", "gruneisen_parameter": 1.52, "slope_cm-1_per_GPa": 2.9, "kinetic_energy_and_motion": "O 75%, Ti 23%; stretches Ti–O"}, {"frequency_cm-1": 521, "symmetry": "Eu", "allowed_in": "infrared", "gruneisen_parameter": 2.13, "slope_cm-1_per_GPa": 4.6, "kinetic_energy_and_motion": "N 81%, Ti 15%; stretches Ti–N"}, {"frequency_cm-1": 527, "symmetry": "A2u", "allowed_in": "infrared", "gruneisen_parameter": 1.5, "slope_cm-1_per_GPa": 3.3, "kinetic_energy_and_motion": "N 78%, Ti 19%; stretches Ti–N"}], "bulk_modulus_GPa": 243, "percent_change_of_axes_for_1_percent_of_volume": {"a": 0.33, "c": 0.35}}, "structure": {"cell": {"a": 3, "c": 4.247}, "sites": [["Ti", "1a", 0, 0, 0], ["Ti", "1d", 0.5, 0.5, 0.5], ["O", "1b", 0, 0, 0.5], ["N", "1c", 0.5, 0.5, 0]], "relaxed_in": "r²SCAN", "starting_structure": "an ordered model of a disordered alloy, made by putting other elements into a structure from the Materials Project or the Crystallography Open Database and relaxing it with the learned potential PET-OMat"}, "ground_state": {"method": "r²SCAN", "program": "dft", "energy_above_hull_meV_per_atom": 130, "magnetic_order": "antiferromagnetic", "kind_of_order_is_decided_in_this_method": false}, "notes_on_the_results": {"notes": ["The moments nearly vanish within this range of volume, which may be part of what moves the lines.", "If it's really a metal, free electrons largely hide the infrared lines.", "Its harmonic spectrum, by frozen waves, has a mode of 169i cm⁻¹ at M, so the crystal may distort at 0 K, and all of this is for the undistorted structure. r²SCAN can invent an imaginary mode in a magnetic metal: in our test it gave a stable ferromagnet (hcp Co) a large one, in two programs.", "The remaining notes are on the crystal's structure and ground state.", "The magnetic order is undecided, since the lowest states are too close to rank with confidence. Only some starts reach its moments, and DFT often gives such a metal moments that the real one lacks, so this one's may not be real."]}, "run_times": {"this_property": ["r²SCAN relaxation in a fixed cell, 10 runs (8 atoms, 1,152 k-points, spin-polarised, 1 step): 9 to 19 s each on 16 vCPUs (AMD EPYC), summing to 2.5 min.", "r²SCAN finite-difference Γ-point phonons with their ground state, 3 runs (8 atoms, 1,152 k-points, spin-polarised): 4.6 to 6.0 min each on 16 vCPUs (AMD EPYC), summing to 16 min.", "Together these used 5.0 vCPU-hours."]}}